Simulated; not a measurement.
{"formula": "Y2Rh5As2", "space_group": "P4/mmm", "property": "relaxed structure and formation energy", "method": {"name": "r²SCAN", "program": "dft", "known_error": "On compounds other than oxides and halides in our tests, it missed measured formation enthalpies by 0.06 eV per atom and volumes by 1.6% on average. Its competing phases and elements may have used any of our builds. Put on one zero, their energies agreed within 0.13 meV per atom in nine of ten, but about one magnetic run in fifty ended in another state."}, "notes": ["A learned potential took the relaxation's first steps, and DFT finished it. No distortion of lower symmetry was looked for, except any that an order of spins or orbitals brings, so the crystal may be unstable against one.", "The hull is built from a list of measured and predicted phases of these elements, in the same method. Most of those were relaxed by a learned potential and then loosely by DFT, which in a few left the potential's cell as it was.", "In our tests the cohesive energies of 22 transition metals missed by 0.4 eV per atom on average, and a compound carries its elements' errors in proportion.", "The states at the Fermi level are averaged over about 0.1 eV.", "A label such as Y1 counts that element's sites, in the structure's order.", "The formation energy is relative to hcp Y (ferromagnetic in r²SCAN, unlike the real metal; the moments lower that metal by about 40 meV per Y atom), fcc Rh and black As (not its usual form).", "Our list of phases has no other structure of this formula, so none was compared."], "values": {"formation_energy_eV_per_atom": -0.855, "energy_above_hull_meV_per_atom": 48, "cohesive_energy_eV_per_atom": 5.43, "band_gap_eV": 0.0, "states_at_fermi_level_per_eV_per_atom": 0.46, "unenhanced_sommerfeld_coefficient_mJ_per_K2_per_mol_of_atoms": 1.08, "density_g_per_cm3": 9.1, "volume_Å3_per_atom": 17.08, "magnetic_order": "none", "dimensions_of_bonding": 3, "is_polar": false, "nearest_neighbours_Å": {"Rh–As": 2.35, "Rh–Rh": 2.91, "Y–Rh": 2.91}, "neighbours": {"Y1": "12 Rh (8 at 2.91 and 4 at 2.96 Å) [cuboctahedron]", "Y2": "8 Rh at 3.16 Å and 8 As at 3.22 Å", "Rh1": "8 Rh at 2.91 Å, 4 Y at 2.96 Å and 2 As at 3.12 Å", "Rh2": "2 As at 2.35 Å (125° apart), 4 Y (2 at 2.91 and 2 at 3.16 Å) and 6 Rh (2 at 2.91 and 4 at 2.96 Å)", "As": "5 Rh (4 at 2.35 and 1 at 3.12 Å), 1 As at 2.57 Å and 4 Y at 3.22 Å"}, "lowest_mixture_of_other_formulas": [{"formula": "Y3Rh7As4", "space_group": "C2/m", "share_of_atoms": 0.778, "formation_energy_eV_per_atom": -0.99, "structure_is_from": "Alexandria"}, {"formula": "YRh3", "space_group": "P6_3/mmc", "share_of_atoms": 0.222, "formation_energy_eV_per_atom": -0.598, "structure_is_from": "the Materials Project"}], "energy_above_that_mixture_meV_per_atom": 48}, "structure": {"cell": {"a": 4.18, "c": 8.798}, "sites": [["Y", "1a", 0, 0, 0], ["Y", "1b", 0, 0, 0.5], ["Rh", "1c", 0.5, 0.5, 0], ["Rh", "4i", 0, 0.5, 0.2308], ["As", "2h", 0.5, 0.5, 0.3541]], "relaxed_in": "r²SCAN", "before_relaxation": {"source": "a calculated one from the Alexandria database", "space_group": "P4/mmm", "cell": {"a": 4.241, "c": 8.789}, "sites": [["Y", "1a", 0, 0, 0], ["Y", "1b", 0, 0, 0.5], ["Rh", "1c", 0.5, 0.5, 0], ["Rh", "4i", 0, 0.5, 0.2319], ["As", "2h", 0.5, 0.5, 0.3529]]}}, "notes_on_the_results": {"notes": ["Through its 8 As, Y2 shares faces with 4 Y, and edges with 4 Y. That count leaves out Rh.", "No lower state came from starting with parallel or opposed spins."]}, "run_times": {"relaxation_and_ground_state": ["The learned potential PET-MAD, first guess at the structure, which DFT may not use (9 atoms): 14 s on 4 vCPUs (AMD EPYC).", "r²SCAN single point, 12 runs: from 8 s (9 atoms, 196 k-points, light settings) to 29 s (18 atoms, 108 k-points, spin-polarised, light settings) on 4 vCPUs (AMD EPYC), summing to 3.0 min.", "r²SCAN single point (18 atoms, 128 k-points, spin-polarised, light settings): 13 s on 16 vCPUs (AMD EPYC).", "r²SCAN relaxation (9 atoms, 294 k-points, 5 steps): 16 s on 4 vCPUs (AMD EPYC).", "r²SCAN relaxation (9 atoms, 576 k-points, 5 steps): 11 s on 16 vCPUs (AMD EPYC).", "r²SCAN single point with band energies (9 atoms, 294 k-points, bands at 148 k-points): 8 s on 16 vCPUs (AMD EPYC).", "Together these used 23 vCPU-minutes."]}}